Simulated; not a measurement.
{"formula": "K3B6O10Cl", "space_group": "R3m", "property": "relaxed structure and ground state", "method": {"name": "optB88-vdW", "program": "VASP 6.6.1", "in_general": "The crystal is relaxed with density functional theory in VASP, a plane-wave PAW code, using optB88-vdW, a nonlocal van der Waals functional, with spin. DFT starts from a learned potential's guess (PET-MAD or PET-OMat) where that lies near the starting structure, and from the starting structure too where the guess goes far. A few collinear magnetic orders are tried wherever a moment survives, and the relaxation keeps the starting symmetry unless such an order lowers it. All this is at 0 K, for perfectly ordered crystals, without zero-point energy, spin–orbit coupling or a Hubbard U. VASP gives the energies, forces and stresses, and our own optimiser moves the atoms and the cell, with the stress corrected for the finite cutoff."}, "structure": {"cell": {"a": 10.105, "c": 8.826}, "sites": [["K", "9b", 0.1538, 0.8462, 0], ["B", "9b", 0.1511, 0.8489, 0.554], ["B", "9b", 0.2461, 0.7539, 0.335], ["O", "3a", 0, 0, 0.6575], ["O", "9b", 0.224, 0.776, 0.4941], ["O", "18c", 0.0986, 0.431, 0.2565], ["Cl", "3a", 0, 0, 0.2105]], "relaxed_in": "optB88-vdW", "starting_structure": "a measured one from the Crystallography Open Database", "before_relaxation": {"space_group": "R3m", "cell": {"a": 10.062, "c": 8.836}, "sites": [["K", "9b", 0.1538, 0.8462, 0], ["B", "9b", 0.1508, 0.8492, 0.5546], ["B", "9b", 0.2459, 0.7541, 0.336], ["O", "3a", 0, 0, 0.6602], ["O", "9b", 0.2232, 0.7768, 0.4936], ["O", "18c", 0.0991, 0.4316, 0.2577], ["Cl", "3a", 0, 0, 0.2112]]}}, "values": {"volume_Å3_per_atom": 13.01, "density_g_per_cm3": 2.41, "formation_energy_eV_per_atom": -2.577, "band_gap_eV": 5.37, "least_direct_gap_eV": 5.37, "magnetic_order": "none"}, "measured": ["Measured at an unlisted temperature: a = 10.062 Å and c = 8.836 Å (Wu et al., Journal of the American Chemical Society, 2011; COD 4106144). The relaxed volume is 0.7% larger. In the measured cell, the relaxed fractional coordinates put every atom within 0.02 Å of its measured place."], "notes_on_the_results": {"notes": ["Relaxed K₃B₆O₁₀Cl: space group R3m, 20 atoms in the primitive cell, 13.01 Å³ per atom, 2.41 g/cm³", "Neighbours: K has 6 O (4 at 2.77 and 2 at 2.84 Å) and 2 Cl at 3.27 and 3.32 Å. B1 has 3 O (2 at 1.37 and 1 at 1.38 Å). B2 has 4 O (1 at 1.46, 2 at 1.47 and 1 at 1.53 Å). O1 has 3 B at 1.53 Å. O2 and O3 have 2 B at 1.37 to 1.47 Å (124 to 128° apart) and 2 K at 2.77 to 2.84 Å. Cl has 6 K (3 at 3.27 and 3 at 3.32 Å). The shortest K–B distance is 3.13 Å.", "Formation energy: −2.577 eV per atom, from bcc K (space group Im-3m), α-rhombohedral B (space group R-3m), O₂ molecules and Cl₂ molecules.", "Magnetism: no moments survive from a start with parallel spins.", "Band gap (optB88-vdW): 5.37 eV, direct, at Γ."]}, "run_times": {"this_calculation": ["VASP, optB88-vdW single point, 2 runs (20 atoms): 32 s (3×3×3 k-mesh, spin-polarised, light settings) and 51 s (100 k-points) on 32 vCPUs.", "The learned potential PET-OMat, finite-difference Hessian to precondition DFT's relaxation (20 atoms): 13 s on 4 vCPUs (Intel Xeon).", "VASP, optB88-vdW relaxation (20 atoms, 3×3×3 k-mesh, 4 steps): 96 s on 32 vCPUs (AMD EPYC).", "VASP, optB88-vdW single point with band energies (20 atoms, 54 k-points, bands at 47 k-points): 87 s on 32 vCPUs (Intel Xeon).", "Together these used 2.4 vCPU-hours."]}}